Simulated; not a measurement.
{"material": "amorphous SiO₂/largely crystalline HfO₂ with an oxide layer of 75% Ca and 25% V", "family": "dipole layers between amorphous silica and largely crystalline hafnia", "design": {"dopant": "Ca", "codopant": "V", "share": 25}, "added_cations_1e14_per_cm2": {"Ca": 5.44, "V": 1.81}, "method": "Learned potentials made this structure. NEP89 quenched the two films, and PET-MAD relaxed them, and then, with every mass set to 25 u, melted the middle of the stack at 5000 K, held it at 3200 K for 4.5 ps, cooled it to 1400 K in 9 ps and then to 100 K, and relaxed it. r²SCAN at 500 eV (PAW, Γ point, dipole correction) then relaxed it for up to 12 steps, towards 0.12 eV/Å. Atoms tagged 0 stayed where the potentials put them, and those tagged 2 moved as one body. The undoped stacks' and crystalline oxides' values were calculated beforehand in the DFT code, with the same PAW files. A threshold shift is the vacuum step of a blank, which is the same stack with a layer of HfO₂, less this stack's.", "check_against_measurements": "This method missed its check: for six elements, differences between mean shifts were 0.32 V off, where 0.25 was allowed and predicting no change gives 0.44. That supports a large change's direction, and not its size. The other quantities are unchecked. No measured shift was compared for Ca. No measured shift was compared for V.", "limits": "There is no silicon channel, gate metal or fixed charge, and the layer was put at the interface by hand. The potentials have no explicit long-range electrostatics. PET-MAD's energies favour large dipoles more than r²SCAN's do, so it probably exaggerates differences between layers. The slab's free faces can set its gap. The melt's height is fixed by an assumed volume for each oxide, which the added thickness mostly repeats.", "note": "This is one small glass. Its step scatters from glass to glass by 0.6 to 1.2 V, depending on the layer, so only the mean of many is a prediction. A state's shares are as the DFT code divides it among the atoms, and another division would give other shares.", "zero_of_the_shifts": "The blank only adds HfO₂ to HfO₂, which should shift nothing, yet its vacuum step lies 0.26 ± 0.05 V from that of the stack with no layer, for an unknown cause. So the zero of these shifts is unsure by about that much, and those from the blank were mostly more negative than the measured ones.", "threshold_shift_of_all_cells_V": {"mean": -0.585, "standard_error": 0.078, "cells": 127, "mean_from_the_stack_with_no_layer": -0.326}, "r2SCAN": {"vacuum_step_hafnia_less_silica_eV": -2.226, "slab_gap_eV": 2.045, "highest_filled_state_shares": {"O": 0.93, "Si": 0.04, "Hf": 0.0, "Ca": 0.02, "V": 0.0}, "lowest_empty_state_shares": {"O": 0.28, "Si": 0.0, "Hf": 0.04, "Ca": 0.01, "V": 0.67}, "threshold_shift_V": -0.159, "largest_force_left_eV_per_angstrom": 0.315, "dopants": {"Ca": {"effective_coordination_number": 4.78, "oxygen_bond_angstrom": 2.351, "share_of_its_oxygens_on_Si": 0.59, "share_of_its_oxygens_on_Hf": 0.27}, "V": {"effective_coordination_number": 3.9, "oxygen_bond_angstrom": 1.706, "share_of_its_oxygens_on_Si": 0.0, "share_of_its_oxygens_on_Hf": 0.5}}, "Si_O_Si_bridges": 43, "oxygens_on_one_Si": 10, "O_O_bonds": 0}, "structure_from_the_learned_potentials": {"cell_angstrom": [10.5, 10.5, 29.0], "elements": "O Si Si Si O O O Si O O O Si Si O Si O Si Si Si O Si O O Si O O O Si Si O O O O O Si O O Si O O Si O O O O Si O O Si O O O O Si O Si O O O Si Si O O Si O O O O O O O O Hf O O Hf O O O O Hf O O Hf Hf O Hf O O O Hf O Hf O O O O O Hf O Hf O O O Hf O O Hf O O Hf Hf O O Hf O O O O Hf Hf O O O O Hf O Hf O O Hf O O O Hf O O O Hf O Hf O O Hf O Ca V O O O O O O Ca Ca O V Ca Ca Ca O O O", "tags": "1110001111100100011011100101100111000101100000110010101100000111001000012121221112122112221111122121211122121111212222112211112222121122222211211111111111111111111", "positions_angstrom": [[2.831, 4.186, 12.287], [3.854, 4.764, 11.239], [6.427, 7.337, 9.215], [1.159, 3.825, 6.023], [6.919, 7.622, 6.039], [6.469, 1.469, 6.26], [10.072, 3.977, 9.868], [9.301, 2.686, 10.507], [5.547, 10.124, 15.072], [7.691, 2.463, 10.272], [3.717, 9.152, 11.226], [8.874, 3.632, 6.349], [10.361, 4.846, 8.524], [8.878, 0.985, 13.696], [3.841, 4.795, 5.827], [1.033, 4.197, 7.61], [7.846, 0.888, 6.938], [7.173, 0.911, 10.044], [4.607, 9.743, 9.997], [4.77, 3.497, 5.428], [6.246, 6.128, 11.939], [7.841, 0.036, 11.265], [1.915, 9.752, 13.591], [8.081, 8.376, 6.923], [1.217, 0.791, 8.26], [7.266, 6.001, 13.163], [1.856, 8.238, 7.441], [3.771, 6.763, 16.419], [0.466, 0.05, 9.485], [8.982, 2.022, 6.642], [10.392, 9.069, 8.893], [5.391, 4.75, 11.88], [5.595, 8.515, 9.845], [5.208, 7.351, 12.406], [2.26, 1.358, 7.157], [3.602, 4.779, 7.426], [3.718, 9.927, 8.651], [8.532, 10.139, 12.692], [2.317, 4.683, 5.235], [9.988, 1.272, 10.042], [10.024, 2.131, 13.345], [7.567, 8.204, 8.482], [1.594, 2.268, 6.009], [10.159, 4.002, 5.397], [4.715, 6.122, 5.506], [6.066, 3.047, 6.311], [3.692, 6.319, 10.661], [5.563, 0.585, 10.134], [0.318, 7.854, 7.916], [0.245, 6.421, 8.69], [1.384, 10.227, 10.787], [8.157, 9.908, 6.382], [7.704, 9.239, 13.68], [4.162, 3.597, 8.369], [10.039, 9.572, 12.426], [3.651, 7.57, 11.754], [7.372, 3.883, 5.787], [3.384, 2.216, 7.97], [7.768, 0.681, 8.523], [3.17, 9.232, 7.274], [5.41, 7.195, 6.515], [3.96, 3.845, 9.906], [6.894, 6.4, 10.446], [1.032, 10.281, 12.392], [5.585, 6.609, 8.03], [2.811, 0.039, 6.381], [0.858, 1.415, 12.738], [9.612, 7.793, 6.796], [8.996, 4.578, 7.671], [4.389, 8.449, 6.583], [5.712, 3.369, 7.883], [2.433, 7.267, 12.678], [4.285, 0.1, 23.336], [6.706, 7.134, 18.283], [5.758, 0.102, 21.952], [3.253, 0.172, 19.656], [2.993, 8.858, 23.709], [8.278, 7.1, 21.757], [9.844, 0.359, 17.909], [7.08, 8.898, 20.13], [0.597, 1.962, 18.564], [8.281, 3.601, 21.758], [1.918, 0.331, 18.097], [4.286, 3.601, 23.339], [6.87, 5.354, 22.243], [3.982, 7.7, 17.812], [0.889, 5.33, 17.75], [5.753, 7.102, 21.949], [0.186, 1.851, 23.76], [0.186, 8.852, 23.762], [5.831, 1.815, 18.315], [9.527, 8.76, 19.398], [8.446, 3.465, 19.658], [4.586, 0.088, 18.029], [1.921, 5.299, 20.022], [3.032, 0.102, 21.751], [5.433, 8.85, 23.765], [2.495, 5.768, 16.548], [9.537, 3.601, 23.34], [3.697, 1.674, 15.07], [1.619, 5.356, 22.237], [1.867, 8.999, 20.039], [10.401, 3.075, 14.546], [1.944, 3.496, 18.023], [1.623, 1.853, 22.236], [0.501, 7.104, 21.947], [4.68, 3.493, 17.973], [6.873, 1.851, 22.245], [9.344, 6.262, 18.224], [10.016, 3.764, 18.413], [5.663, 8.913, 18.54], [8.211, 7.193, 19.651], [5.757, 3.602, 21.952], [7.409, 5.295, 20.067], [1.622, 8.854, 22.235], [0.506, 0.103, 21.946], [0.184, 5.353, 23.762], [5.431, 5.352, 23.765], [9.648, 1.777, 19.984], [3.313, 3.681, 19.534], [9.535, 7.102, 23.339], [8.284, 0.095, 21.759], [4.382, 8.87, 20.017], [7.128, 10.403, 18.066], [7.124, 1.766, 20.017], [8.516, 0.069, 19.555], [3.03, 3.604, 21.755], [9.54, 0.099, 23.338], [8.244, 5.354, 23.713], [8.246, 1.854, 23.714], [0.694, 9.157, 18.136], [2.99, 5.357, 23.708], [9.345, 2.995, 12.122], [4.437, 5.525, 19.433], [6.871, 8.852, 22.242], [3.026, 7.111, 21.753], [0.505, 3.604, 21.947], [2.994, 1.854, 23.708], [4.282, 7.103, 23.337], [5.434, 1.851, 23.765], [3.01, 7.146, 19.628], [1.012, 8.908, 16.28], [8.244, 8.851, 23.715], [5.929, 5.136, 18.017], [5.14, 5.885, 16.337], [6.149, 7.81, 14.429], [8.823, 6.385, 16.495], [4.386, 1.886, 19.856], [6.352, 1.825, 16.314], [8.288, 7.917, 16.046], [6.112, 2.138, 13.68], [1.864, 1.893, 20.127], [1.336, 7.168, 18.448], [8.032, 10.303, 15.766], [3.003, 9.984, 15.566], [7.168, 3.501, 18.166], [5.382, 1.342, 14.948], [7.531, 3.952, 13.934], [1.333, 7.575, 14.442], [2.244, 3.102, 13.99], [3.706, 7.808, 15.222], [10.395, 5.921, 15.933], [7.69, 5.212, 16.129]]}, "structure_after_r2SCAN": {"cell_angstrom": [10.5, 10.5, 29.0], "elements": "O Si Si Si O O O Si O O O Si Si O Si O Si Si Si O Si O O Si O O O Si Si O O O O O Si O O Si O O Si O O O O Si O O Si O O O O Si O Si O O O Si Si O O Si O O O O O O O O Hf O O Hf O O O O Hf O O Hf Hf O Hf O O O Hf O Hf O O O O O Hf O Hf O O O Hf O O Hf O O Hf Hf O O Hf O O O O Hf Hf O O O O Hf O Hf O O Hf O O O Hf O O O Hf O Hf O O Hf O Ca V O O O O O O Ca Ca O V Ca Ca Ca O O O", "tags": "1110001111100100011011100101100111000101100000110010101100000111001000012121221112122112221111122121211122121111212222112211112222121122222211211111111111111111111", "positions_angstrom": [[2.86, 4.28, 12.297], [3.85, 4.798, 11.198], [6.41, 7.363, 9.202], [1.159, 3.825, 6.023], [6.919, 7.622, 6.039], [6.469, 1.469, 6.26], [10.083, 3.975, 9.869], [9.348, 2.681, 10.51], [5.628, 10.02, 15.412], [7.7, 2.475, 10.364], [3.754, 9.194, 11.227], [8.874, 3.632, 6.349], [10.361, 4.846, 8.524], [8.916, 1.054, 13.607], [3.841, 4.795, 5.827], [1.033, 4.197, 7.61], [7.846, 0.888, 6.938], [7.17, 0.92, 10.026], [4.617, 9.782, 9.987], [4.77, 3.497, 5.428], [6.211, 6.182, 11.925], [7.857, 0.028, 11.201], [1.934, 9.86, 13.482], [8.081, 8.376, 6.923], [1.217, 0.791, 8.26], [7.25, 5.943, 13.1], [1.856, 8.238, 7.441], [3.656, 7.035, 16.081], [0.462, 0.043, 9.454], [8.982, 2.022, 6.642], [10.392, 9.069, 8.893], [5.406, 4.739, 11.834], [5.614, 8.564, 9.834], [5.136, 7.339, 12.434], [2.26, 1.358, 7.157], [3.602, 4.779, 7.426], [3.718, 9.927, 8.651], [8.553, 10.186, 12.627], [2.317, 4.683, 5.235], [9.978, 1.265, 10.033], [10.104, 2.174, 13.334], [7.567, 8.204, 8.482], [1.594, 2.268, 6.009], [10.159, 4.002, 5.397], [4.715, 6.122, 5.506], [6.066, 3.047, 6.311], [3.769, 6.343, 10.612], [5.559, 0.637, 10.117], [0.318, 7.854, 7.916], [0.245, 6.421, 8.69], [1.422, 10.239, 10.716], [8.157, 9.908, 6.382], [7.691, 9.321, 13.606], [4.162, 3.597, 8.369], [10.063, 9.625, 12.376], [3.606, 7.605, 11.703], [7.372, 3.883, 5.787], [3.384, 2.216, 7.97], [7.768, 0.681, 8.523], [3.17, 9.232, 7.274], [5.41, 7.195, 6.515], [3.95, 3.832, 9.91], [6.847, 6.424, 10.437], [1.048, 10.363, 12.295], [5.585, 6.609, 8.03], [2.811, 0.039, 6.381], [0.869, 1.496, 12.572], [9.612, 7.793, 6.796], [8.996, 4.578, 7.671], [4.389, 8.449, 6.583], [5.712, 3.369, 7.883], [2.249, 7.325, 12.405], [4.221, 0.463, 22.985], [6.589, 7.513, 17.942], [5.694, 0.464, 21.6], [3.173, 0.526, 19.304], [2.929, 9.221, 23.357], [8.214, 7.462, 21.406], [9.735, 0.673, 17.586], [6.969, 9.286, 19.768], [0.517, 2.278, 18.2], [8.217, 3.963, 21.407], [1.823, 0.61, 17.74], [4.222, 3.964, 22.988], [6.806, 5.716, 21.892], [3.872, 8.091, 17.386], [0.867, 5.628, 17.531], [5.689, 7.465, 21.598], [0.122, 2.213, 23.408], [0.122, 9.215, 23.41], [5.76, 2.179, 17.985], [9.42, 9.108, 19.11], [8.382, 3.808, 19.319], [4.476, 0.516, 17.698], [1.835, 5.62, 19.66], [2.968, 0.464, 21.399], [5.369, 9.212, 23.413], [2.458, 5.982, 16.318], [9.473, 3.963, 22.988], [3.722, 1.592, 14.811], [1.555, 5.718, 21.886], [1.797, 9.36, 19.728], [10.6, 2.948, 14.603], [1.906, 3.766, 17.682], [1.559, 2.216, 21.885], [0.438, 7.467, 21.595], [4.64, 3.864, 17.618], [6.809, 2.214, 21.893], [9.342, 6.605, 18.028], [9.971, 4.099, 18.112], [5.585, 9.322, 18.039], [8.073, 7.568, 19.313], [5.693, 3.965, 21.601], [7.302, 5.641, 19.697], [1.558, 9.216, 21.883], [0.442, 0.465, 21.594], [0.12, 5.715, 23.41], [5.367, 5.715, 23.414], [9.58, 2.121, 19.641], [3.267, 4.034, 19.178], [9.471, 7.464, 22.988], [8.22, 0.458, 21.407], [4.318, 9.224, 19.57], [7.055, 10.824, 17.754], [7.052, 2.131, 19.713], [8.421, 0.431, 19.243], [2.966, 3.966, 21.404], [9.476, 0.462, 22.987], [8.18, 5.716, 23.361], [8.182, 2.216, 23.362], [0.571, 9.449, 17.875], [2.926, 5.72, 23.357], [9.378, 3.063, 12.131], [4.352, 5.897, 19.063], [6.807, 9.214, 21.891], [2.962, 7.473, 21.402], [0.441, 3.966, 21.595], [2.93, 2.217, 23.356], [4.218, 7.466, 22.986], [5.37, 2.214, 23.414], [3.007, 7.516, 19.263], [0.73, 9.155, 16.01], [8.18, 9.213, 23.364], [5.927, 5.467, 17.648], [5.066, 6.233, 15.998], [6.241, 7.822, 14.421], [8.826, 6.645, 16.308], [4.32, 2.261, 19.523], [6.223, 2.129, 15.929], [8.345, 8.191, 15.9], [6.076, 1.575, 13.334], [1.783, 2.218, 19.774], [1.325, 7.515, 18.132], [8.239, 10.466, 15.648], [2.824, 10.095, 15.499], [7.13, 3.778, 17.822], [5.385, 1.169, 14.794], [7.127, 3.578, 12.899], [1.169, 7.757, 14.167], [2.315, 3.216, 14.037], [3.463, 8.003, 14.853], [10.349, 6.107, 15.702], [7.556, 5.602, 16.101]]}, "run_times": ["melt and quench of 2 cells with the learned potential PET-MAD, 64 runs (163 atoms): 2,409 to 5,309 s each on 4 vCPUs (AMD EPYC, Intel Xeon).", "r²SCAN relaxation, 127 runs (163 atoms): 123 to 1,104 s each on 16 vCPUs (AMD EPYC, Intel Xeon).", "HSE06 single point, 4 runs (163 atoms): 705 to 958 s each on 16 vCPUs (AMD EPYC, Intel Xeon)."]}